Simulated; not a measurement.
{"formula": "K3Cu2HgF9", "space_group": "P-3m1", "property": "magnetic ground state among collinear orders", "method": {"name": "r²SCAN", "program": "dft", "known_error": "On oxides and halides that come out as metals without a U in our tests, it told rightly whether a magnet has a net moment or is an antiferromagnet in 25 of 44, and gave moments to 32 of 38 that have no magnetic order. Its competing phases and elements may have used any of our builds. Put on one zero, their energies agreed within 0.13 meV per atom in nine of ten, but about one magnetic run in fifty ended in another state."}, "notes": ["The moments are spins alone, and a site's is that within a sphere whose radius is about 0.4 of its atom's shortest bond.", "A label such as F1 counts that element's sites, in the structure's order.", "The values with spin–orbit coupling rest on a further run, with no atom moved and the spins started along c. All the others leave it out.", "Without a U, r²SCAN can turn an insulating oxide or halide with moments into a metal.", "r²SCAN can give a metal moments that are too large, or that the real one lacks, and can choose the wrong order."], "caution": "Some of these results are doubtful; see the notes after them.", "values": {"magnetic_order": "ferromagnetic", "kind_of_order_is_decided_in_this_method": false, "net_moment_μB_per_formula_unit": 2.0, "magnetisation_T": 0.11, "site_moments_μB": {"Cu": 0.76, "F1": 0.08, "F2": 0.04}, "spin_polarisation_at_fermi_level_percent": -100, "whole_band_gap_of_the_insulating_spin_eV": 2.18, "with_spin_orbit": {"sizes_of_spin_moments_μB": {"Cu": 0.76}, "net_spin_moment_μB_per_formula_unit": 1.99}, "without_it_on_the_same_k_points": {"sizes_of_spin_moments_μB": {"Cu": 0.76}, "net_spin_moment_μB_per_formula_unit": 2.0}, "list_of_orders": [{"order": "parallel spins", "energy_meV_per_magnetic_atom": 0}, {"order": "spins opposed in none of the Cu–Cu pairs at 4.03 Å and all at 6.17 Å", "energy_meV_per_magnetic_atom": 6.9}, {"order": "spins opposed in 1/6 of the Cu–Cu pairs at 4.03 Å and 1/3 at 6.17 Å", "energy_meV_per_magnetic_atom": 18.2}, {"order": "spins opposed in 1/3 of the Cu–Cu pairs at 4.03 Å and 1/3 at 6.17 Å", "energy_meV_per_magnetic_atom": 24}, {"order": "spins opposed in all of the Cu–Cu pairs at 4.03 Å and none at 6.17 Å", "energy_meV_per_magnetic_atom": 113}]}, "structure": {"cell": {"a": 5.841, "c": 7.366}, "sites": [["K", "1a", 0, 0, 0], ["K", "2d", "1/3", "2/3", 0.3184], ["Cu", "2d", "1/3", "2/3", 0.8507], ["Hg", "1b", 0, 0, 0.5], ["F", "3e", 0.5, 0, 0], ["F", "6i", 0.175, 0.825, 0.6917]], "relaxed_in": "r²SCAN", "starting_structure": "a calculated one from the Alexandria database"}, "ground_state": {"method": "r²SCAN", "program": "dft", "energy_above_hull_meV_per_atom": 38}, "notes_on_the_results": {"notes": ["By their coarse meshes of k-points, the list's energies can be several meV off.", "The polarisation is averaged over about 0.1 eV, and is negative since it favours the minority spin.", "The magnetic order is undecided, since the lowest states are too close to rank with confidence. One of them has opposed spins and no net moment, and the values are for another. The pairs that F bridges at over 140° are Cu–F–Cu at 4.03 Å (180°).", "This is the lowest state found from ten collinear starts. The list's distances and energies, per Cu, are from rougher runs with fewer k-points, on the structure relaxed from parallel spins. With the two compared states relaxed and with the full k-points, the best other state (spins opposed in 1/6 of the pairs at 4.03 Å and 1/3 at 6.17 Å) lies 3.5 meV per Cu higher. The list leaves out further states, from +30 up.", "The best other state, which lay at +18.2 meV per Cu in the rougher runs, has relaxed into a structure that differs from the ground state's by a strain of up to 0.7% and shifts of up to 0.25 Å. A start with parallel spins that is relaxed from there reaches no clearly lower form.", "The Cu ions lie on a symmetry axis and, by a rough count from the net moment, may have their d level partly filled, and no run started from a Jahn–Teller distortion that alternates from ion to ion. So r²SCAN could have missed a gap that needs such a distortion, or an order of the orbitals or charges.", "The ground state's Fermi level lies about 0.8 eV below a gap of about 0.6 eV, with 2 holes between them for every 15 atoms. It is a half-metal, with its gap in the majority spin."]}}